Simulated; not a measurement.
{"formula": "Ba4MgSi2N6", "space_group": "Fddd", "property": "point defect", "of": {"defect": "O on N's site", "site": ["N", "32h", 0.0855, 0.3705, 0.4431]}, "method": {"name": "r²SCAN supercell at one k-point, searched from several starting structures in PBEsol, corrected for its size, and set against HSE06's band edges", "program": "VASP 6.6.1, with our DFT code for the band edges and the permittivity, and pydefect 0.10.1 for the correction", "known_error": "Twenty donors' levels were 0.15 eV from measured ones on average, but the seven deeper than 0.1 eV were 0.4 off and the worst 1.4; formation energies were 0.5 eV off for Schottky and Frenkel pairs, nearly all in halides, and a like calculation of neutral oxygen vacancies was 0.8 eV off."}, "notes": ["The remaining notes are on the crystal's structure and ground state.", "The gap in r²SCAN is typically 20 to 30% too narrow, by our tests."], "caution": "Some of these results are doubtful; see the notes after them.", "structure": {"origin_choice": 2, "cell": {"a": 7.89, "b": 11.363, "c": 20.414}, "sites": [["Ba", "16g", 0.125, 0.125, 0.2938], ["Ba", "16g", 0.125, 0.125, 0.4749], ["Mg", "8a", 0.125, 0.125, 0.125], ["Si", "16e", 0.4671, 0.125, 0.125], ["N", "16f", 0.125, 0.5099, 0.125], ["N", "32h", 0.0855, 0.3705, 0.4431]], "relaxed_in": "r²SCAN", "starting_structure": "a calculated one from the Materials Project"}, "values": {"host_band_gap_eV": 2.56, "stable_charges": [1, 0], "further_charges_may_be_stable": true, "transition_levels": [{"charges": "+1/0", "above_valence_band_eV": 2.53, "below_conduction_band_eV": 0.02, "kind": "shallow donor"}], "formation_energy_with_fermi_level_at_valence_band_top_eV": {"+1": -1.2, "0": 1.33}, "formation_energy_with_fermi_level_in_mid_gap_eV": 0.07, "growth_for_these_energies": {"favours_the_defect": "most", "chemical_potentials_from_elements_at_0_K_eV": {"O": -5.46, "N": -1.69}, "in_equilibrium_with": ["solid BaSiN₂ from the Materials Project", "solid Ba₂O from our own calculations", "solid MgO from the Materials Project"]}}, "ground_state": {"method": "r²SCAN", "program": "our DFT code", "energy_above_hull_meV_per_atom": 0, "magnetic_order": "none"}, "notes_on_the_results": {"notes": ["Charges from +1 to −1 were calculated, in a supercell of 78 atoms whose images lie 11.4 Å apart. There, at one mean-value k-point, away from Γ, VASP relaxed ten defect structures with PBEsol, and then, with r²SCAN, the best at each charge that the defect held. A relaxation stops, often at its first step in the second functional, once it is predicted to gain under 4 meV more in the first or 8 meV in the second, and that gain is counted. One that runs out of steps may have up to 50 meV left. The size correction (after Kumagai and Oba) uses a static permittivity of 19 to 26 by axis. Of two sites it is on the one that is lowest at a charge of +1, by 0.49 eV in PBEsol. Its other charges were started only there, and on another site its levels may differ.", "Aligned by the mean electrostatic potential, HSE06's valence-band top lies 0.51 eV below r²SCAN's, and its conduction-band bottom 0.16 eV above r²SCAN's, whose gap is 1.89 eV with the supercell's settings. Unless it is said below, a deep level stays put while those edges move, so its depth changes by that edge's shift.", "The level (+1/0) is shallow: no deeper state of its electron was found by a search that began in PBEsol, and a hydrogen-like model with a calculated band mass of 0.81 free-electron masses binds it by roughly 0.024 eV.", "At a charge of +1, it has 1 Si at 1.71 Å and 1 Mg at 2.24 Å, where N had 1 Si at 1.74 Å and 1 Mg at 2.17 Å.", "At a charge of −1 the extra electrons spread widely from each of the search's usual starting structures that settled in PBEsol, whose conduction band lies too low. So three distorted starting structures were relaxed again at a k-point where that band lies 0.31 eV higher. None gave a settled structure with those electrons localised in the gap. A DX centre isn't ruled out.", "N₂ and O₂ are taken as no richer than at 1000 K and 1 bar, and all else is at 0 K. With the Fermi level less than 1.20 eV above the valence-band top its energy is below zero, so it would form until it had pushed the Fermi level back.", "Only the nearest neighbours are listed, so longer bonds may be left out. HSE06 often makes so wide a gap too narrow, by a few tenths of an eV or, in the widest, by over 2 eV, so levels may lie further from one edge or both than is given, and one just inside the true gap may be missed. The edges' error also passes into the formation energies of charged states, and of those with a shallow or localised carrier."]}, "run_times": {"this_property": ["Our DFT code, r²SCAN single point (26 atoms, 24 k-points): 19 s on 4 vCPUs (AMD EPYC).", "Our DFT code, HSE06 single point with band energies (26 atoms, 24 k-points, bands at 3 k-points): 3.1 min on 16 vCPUs (AMD EPYC).", "Our DFT code, r²SCAN single point with band energies (26 atoms, 63 k-points, bands at 4 k-points): 8 s on 16 vCPUs (AMD EPYC).", "Our DFT code, r²SCAN DFPT Γ-point phonons, permittivity and Born charges with their ground state (26 atoms, 45 k-points, further k-points of its own for the field's response): 74 s on 16 vCPUs (AMD EPYC).", "pydefect, finite-size charge corrections, 9 runs: 2 to 3 s each on 4 vCPUs, summing to 22 s.", "Its runs, timed or not, include those on the perfect crystal, and any on an element, but not those behind its hull of competing phases."]}}